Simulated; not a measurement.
{"formula": "PtS", "space_group": "P4_2/mmc", "property": "surface energy and band edges", "of": {"face": "(1 0 0)", "termination": "half a plane of PtS2, with Pt at 1.75 Å beneath it as cut"}, "method": {"name": "r²SCAN on a slab, with HSE06 for the band edges that are marked so", "program": "dft", "known_error": "In our tests on ten faces, ionisation energies were on average 0.4 eV off in HSE06 and 0.8 in r²SCAN, and up to 1.1 and 1.7 too low (MgO), and seven faces' affinities 0.3 and 0.4 eV off on average, and up to 0.9 and 1.2; the surface energy is untested."}, "notes": ["The band edges are the crystal's own, and leave out the face's states in the gap.", "The cut leaves half of one plane on each side, and a face that ends in a whole plane can have very different values.", "The cut breaks 9.4 Pt–S (2.32 Å) bonds per nm², for the two new faces together.", "The slab is bare and stoichiometric. A learned potential (PET-OMat) chose its cut and starting positions, from which r²SCAN relaxed it, with its middle held. A reconstruction may have been missed.", "The values leave out spin–orbit coupling."], "caution": "The crystal's structure or ground state is in some doubt; see the notes after the results.", "values": {"surface_energy_J_per_m2": 1.1, "ionisation_energy_eV": 6.01, "electron_affinity_eV": 5.22, "ionisation_energy_hse06_eV": 6.56, "electron_affinity_hse06_eV": 4.9, "gap_at_face_eV": 0.63, "filled_surface_states_above_valence_top_eV": 0.16, "tensile_surface_stress_averaged_over_directions_N_per_m": -0.1, "outer_atoms_move_out_from_slab_middle_A": {"Pt": -0.29, "S": -0.13}}, "structure": {"cell": {"a": 3.495, "c": 6.112}, "sites": [["Pt", "2c", 0, 0.5, 0], ["S", "2e", 0, 0, 0.25]], "relaxed_in": "r²SCAN", "starting_structure": "a measured one from the Crystallography Open Database", "slab": {"atoms": 48, "thickness_A": 21.0, "surface_cell": {"a": 3.5, "b": 12.22, "gamma": 90.0}}}, "ground_state": {"method": "r²SCAN", "program": "dft", "energy_above_hull_meV_per_atom": 0, "magnetic_order": "none"}, "notes_on_the_results": {"notes": ["The remaining notes are on the crystal's structure and ground state.", "Learned potentials relaxed some other structures of this formula and put them higher, and DFT didn't calculate them, so one may still be lower.", "At its size, the gap in r²SCAN is typically 20 to 40% too narrow, by our tests, and can be under half the real one."]}, "run_times": {"this_property": ["The learned potential PET-OMat, first guess at the structure, which DFT may not use (4 atoms): 10 s on 4 vCPUs (AMD EPYC).", "The learned potential PET-OMat, screening and relaxations of candidate slabs, 3 runs (at most 128 atoms): from 38 s (1 face) to 2.8 min (12 faces) on 16 vCPUs (AMD EPYC), summing to 4.1 min.", "r²SCAN relaxation in a fixed cell, 7 runs (cell with vacuum): from 58 s (28 atoms, 28 k-points, 3 steps) to 5.8 min (32 atoms, 66 k-points, 4 steps) on 16 vCPUs, summing to 17 min.", "r²SCAN single point, 6 runs: from 8 s (4 atoms, 432 k-points) to 57 s (24 atoms, 18 k-points, cell with vacuum) on 4 vCPUs, summing to 3.1 min.", "r²SCAN single point, 6 runs: from 10 s (8 atoms, 1,408 k-points) to 1.9 min (32 atoms, 128 k-points, cell with vacuum) on 16 vCPUs (AMD EPYC), summing to 5.0 min.", "r²SCAN single point with band energies, 2 runs (cell with vacuum): 35 s (28 atoms, 36 k-points, bands at 28 k-points) and 3.0 min (48 atoms, 27 k-points, bands at 23 k-points) on 16 vCPUs.", "r²SCAN single point with band energies, 2 runs (4 atoms, bands at 1 k-point): 3 s (216 k-points) and 4 s (405 k-points) on 4 vCPUs (AMD EPYC).", "HSE06 single point with band energies (4 atoms, 216 k-points, bands at 2 k-points): 12 s on 16 vCPUs (AMD EPYC).", "HSE06 single point, 3 runs (cell with vacuum): from 2.3 min (20 atoms, 15 k-points) to 5.6 min (24 atoms, 18 k-points) on 16 vCPUs (AMD EPYC), summing to 13 min.", "Together these used 12 vCPU-hours.", "These runs were for 3 cuts of its faces together."]}}